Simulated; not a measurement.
{"series": "Loss of SMe from Te(SMe)Z as a radical, in the gas", "what_changes": "the ligand Z, which stays", "about": "These values are gathered from the members' own records, and the series may have further members that aren't given here. A pair of members is compared in the methods that have both. The methods disagree on it if two put it in opposite orders, each by more than any stated margin, and it's otherwise too close to tell if one is within that margin. Signs are counted likewise. A percentage is null where the mean size is within the margin. Agreement between methods doesn't show that they're right.", "quantities": [{"quantity": "the reaction's enthalpy at 298 K, in kJ/mol", "methods_and_checks": ["Single points, in Gaussian bases, on PBE0-D3(BJ) structures, with shared vibrational and spin–orbit terms. CCSD(T) is in a triple-zeta basis, with MP2's correction to quadruple zeta. A member may never have been made. The check that follows covers only the members that are marked as within it. On 36 measured main-group bond enthalpies (nearly all to H, halogens or alkyls, and none of them to Ga or In), ωB97M-V is off by a mean of 10 kJ/mol (3.1%), and passes the marks that were set beforehand."], "members": [{"member": "TeH(SMe) (Z = H)", "note": "TeH has a degenerate ground state, whose spin–orbit lowering (about 22 kJ/mol to first order) is treated only roughly, and may be missed in part or wholly. Every method shares that error.", "ωB97M-V": 197.0, "PBE0-D3(BJ)": 204.8, "r²SCAN-D4": 197.6, "ωB97M(2)": 204.4, "CCSD(T)": 199.8}, {"member": "TeMe(SMe) (Z = Me)", "note": "TeMe has a degenerate ground state, whose spin–orbit lowering (about 22 kJ/mol to first order) is treated only roughly, and may be missed in part or wholly. Every method shares that error.", "ωB97M-V": 203.3, "PBE0-D3(BJ)": 210.4, "r²SCAN-D4": 203.8, "ωB97M(2)": 211.5, "CCSD(T)": 207.0}, {"member": "TeCl(SMe) (Z = Cl)", "note": "TeCl has a degenerate ground state, whose spin–orbit lowering (about 22 kJ/mol to first order) is treated only roughly, and may be missed in part or wholly. Every method shares that error.", "ωB97M-V": 208.9, "PBE0-D3(BJ)": 218.4, "r²SCAN-D4": 214.8, "ωB97M(2)": 217.3, "CCSD(T)": 212.8}, {"member": "Te(SMe)2 (Z = SMe, methanethiolato)", "ωB97M-V": 204.1, "PBE0-D3(BJ)": 207.8, "r²SCAN-D4": 199.4, "ωB97M(2)": 210.4, "CCSD(T)": 206.6}], "agreement": {"margin": 4.0, "all methods": {"on_each_member's_sign": {"agree": 4, "disagree": 0}, "on_each_pair's_order": {"agree": 4, "disagree": 0, "too_close_to_tell": 2}}, "PBE0-D3(BJ) against ωB97M-V": {"on_each_member's_sign": {"agree": 4, "disagree": 0}, "on_each_pair's_order": {"agree": 4, "disagree": 0, "too_close_to_tell": 2}, "mean_difference": 7.03, "mean_absolute_difference_as_percent_of_the_mean_size": 3.5, "mean_absolute_difference_in_changes_between_members_as_percent_of_their_mean_size": 49.6}, "r²SCAN-D4 against ωB97M-V": {"on_each_member's_sign": {"agree": 4, "disagree": 0}, "on_each_pair's_order": {"agree": 4, "disagree": 0, "too_close_to_tell": 2}, "mean_difference": 0.575, "mean_absolute_difference_as_percent_of_the_mean_size": 1.4, "mean_absolute_difference_in_changes_between_members_as_percent_of_their_mean_size": 87.4}, "ωB97M(2) against ωB97M-V": {"on_each_member's_sign": {"agree": 4, "disagree": 0}, "on_each_pair's_order": {"agree": 5, "disagree": 0, "too_close_to_tell": 1}, "mean_difference": 7.58, "mean_absolute_difference_as_percent_of_the_mean_size": 3.7, "mean_absolute_difference_in_changes_between_members_as_percent_of_their_mean_size": 19.5}, "CCSD(T) against ωB97M-V": {"on_each_member's_sign": {"agree": 4, "disagree": 0}, "on_each_pair's_order": {"agree": 5, "disagree": 0, "too_close_to_tell": 1}, "mean_difference": 3.23, "mean_absolute_difference_as_percent_of_the_mean_size": 1.6, "mean_absolute_difference_in_changes_between_members_as_percent_of_their_mean_size": 14.0}}}, {"quantity": "the length of the bond that breaks, in Å", "methods_and_checks": ["Relaxed in PBE0-D3(BJ), in the DFT code. On 33 measured gas-phase bond lengths, PBE0-D3(BJ) is off by a mean of 0.009 Å (0.5%), and passes the marks that were set beforehand."], "members": [{"member": "TeH(SMe) (Z = H)", "PBE0-D3(BJ)": 2.366}, {"member": "TeMe(SMe) (Z = Me)", "PBE0-D3(BJ)": 2.363}, {"member": "TeCl(SMe) (Z = Cl)", "PBE0-D3(BJ)": 2.326}, {"member": "Te(SMe)2 (Z = SMe, methanethiolato)", "PBE0-D3(BJ)": 2.368}]}]}